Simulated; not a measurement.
{"formula": "Si(NH3)2F4", "space_group": "P2_1/c", "property": "band gap under pressure", "method": {"name": "r²SCAN+rVV10, from cells of slightly less and more volume with the shape and atoms relaxed, at 0 K", "program": "dft", "known_error": "In our tests of r²SCAN on nine mostly stiff crystals without moments, the gap's dE/d ln V was on average 1.0 eV from the measured one and its dE/dP 7 meV per GPa, though a soft crystal's error per GPa can be many times that."}, "notes": ["Its molecules, chains or layers are only weakly bound to one another, so the modulus, and any slope per GPa, is rough.", "The remaining notes are on the crystal's structure and ground state.", "In a crystal of molecules, the gap in r²SCAN+rVV10 was typically 35 to 45% narrower than by G₀W₀ in our tests."], "values": {"gap_slope_with_pressure_meV_per_GPa": 146, "gap_slope_with_log_volume_eV": -1.54, "least_direct_gap_slope_with_log_volume_eV": -1.54, "hydrostatic_bulk_modulus_GPa": 10.5}, "structure": {"cell": {"a": 4.963, "b": 7.276, "c": 6.227, "beta": 97.62}, "sites": [["Si", "2a", 0, 0, 0], ["N", "4e", 0.2415, 0.0401, 0.2579], ["H", "4e", 0.2071, 0.5577, 0.8688], ["H", "4e", 0.2175, 0.1673, 0.3216], ["H", "4e", 0.4382, 0.0265, 0.2281], ["F", "4e", 0.1152, 0.7173, 0.4976], ["F", "4e", 0.2422, 0.0691, 0.8502]], "relaxed_in": "r²SCAN+rVV10", "starting_structure": "a calculated one from the Materials Project"}, "ground_state": {"method": "r²SCAN+rVV10", "program": "dft", "energy_above_hull_meV_per_atom": 0, "band_gap_eV": 7.47, "magnetic_order": "none"}, "notes_on_the_results": {"notes": ["With 2% less and more volume (steps of 0.02 in ln V), and the shape and atoms relaxed, the pressure changes by +0.24 and −0.18 GPa, which is a bulk modulus of 10.5 GPa. Each 1% of volume changes a by 0.19%, b by −0.37% and c by 1.18%, and the angles too.", "The r²SCAN+rVV10 gap changes by +30 meV when squeezed and by −31 meV when stretched, so dE/d ln V is −1.54 eV and dE/dP is 146.4 meV per GPa.", "The gap stays direct, so the least direct gap has nearly the same slope."]}, "run_times": {"this_property": ["r²SCAN+rVV10 relaxation in a fixed cell, 9 runs (26 atoms, 168 k-points): from 10 s (1 step) to 21 s (5 steps) on 16 vCPUs (AMD EPYC), summing to 2.1 min.", "r²SCAN+rVV10 single point with band energies, 3 runs (26 atoms, 40 k-points, bands at 50 k-points): 6 s each on 16 vCPUs (AMD EPYC), summing to 18 s.", "Together these used 38 vCPU-minutes."]}}